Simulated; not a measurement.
{"formula": "ZrAu2", "space_group": "I4/mmm", "property": "the formation energy and the cohesive energy", "method": {"name": "the RPA on formation and cohesion, starting from the crystal as relaxed in r²SCAN", "program": "VASP 6.6.1", "as_run": ["VASP calculated the energy by the RPA, with exact exchange, on r²SCAN's orbitals, for the structure that r²SCAN relaxed, and moved no atom."], "by_quantity": ["formation energy: RPA; from hcp Zr", "cohesive energy: RPA"], "in_general": "Exact exchange plus correlation in the random-phase approximation (RPA), on r²SCAN's orbitals, for the relaxed crystal, its elements and most free atoms, without vibrations. It takes metals and magnets. In our tests it missed 41 measured formation enthalpies by 0.05 eV per atom on average, and r²SCAN by 0.07. Twelve light insulators' cohesive energies were 0.1 to 0.4 eV per atom below the measurements in Goldzak et al. (2022). VASP gives the exchange and correlation energies. In a second check, our DFT code repeats them for the crystal and most elements, but no free atom. Our own scripts combine and extrapolate runs with several cutoffs, k-meshes, boxes and frozen cores.", "caveats": ["The error is judged from the changes with the k-mesh and from tests against a second program. The cohesive energy's error also has an allowance for the free atoms, which is largest, and partly a guess, for an open d shell. Both errors leave out the RPA's own error.", "The RPA's orbitals, r²SCAN's and not PBEsol's, were chosen here partly because they matched measured energies and volumes slightly better, in tests that may have included this crystal."]}, "notes": ["VASP calculated the energy by the RPA, with exact exchange, on r²SCAN's orbitals, for the structure that r²SCAN relaxed, and moved no atom.", "The error is judged from the changes with the k-mesh and from tests against a second program. The cohesive energy's error also has an allowance for the free atoms, which is largest, and partly a guess, for an open d shell. Both errors leave out the RPA's own error. Between two forms of one formula the elements cancel, which usually leaves an error of 0.01 to 0.025 eV per atom. The calculations went as far as 216 k-points for ZrAu₂, with reduced cutoffs on the finest mesh."], "structure": {"cell": {"a": 3.572, "c": 8.819}, "sites": [["Zr", "2a", 0, 0, 0], ["Au", "4e", 0, 0, 0.3317]], "relaxed_in": "r²SCAN", "starting_structure": "a calculated one from the Materials Project"}, "values": {"formation_energy_by_the_RPA_in_eV_per_atom": "-0.59 (from hcp Zr)", "cohesive_energy_by_the_RPA_in_eV_per_atom": 4.76}, "notes_on_the_results": {"notes": ["Formation energy by the RPA: −0.59 ± 0.03 eV per atom, from hcp Zr (space group P6_3/mmc) and fcc Au (space group Fm-3m), whose energies were found beforehand. Solid Zr and Au are as r²SCAN+rVV10 relaxed them.", "r²SCAN itself gives a formation energy of −0.637 eV per atom, from ω-Zr (space group P6/mmm, lower in r²SCAN than its usual form).", "Cohesive energy by the RPA: 4.76 ± 0.12 eV per atom, from free atoms, without zero-point motion. For comparison, it gives 5.9 ± 0.3 for hcp Zr and 3.29 for fcc Au, in eV per atom.", "r²SCAN itself gives a cohesive energy of 4.82 eV per atom.", "ZrAu₂ was run without spin, as is any gapless alloy with at most 0.5 μB on an atom and a net 0.15 per atom, and the error has no allowance for its moments."], "on_the_method": {"uncertainty_of_the_calculation": {"formation energy": "0.03 eV per atom", "cohesive energy": "0.12 eV per atom"}}}, "run_times": {"this_calculation": ["Choice of k-meshes: 1 s on 4 vCPUs (AMD EPYC).", "VASP, r²SCAN ground state (3 atoms, 18×18×18 k-mesh): 2.6 min on 16 vCPUs (Intel Xeon).", "VASP, RPA@r²SCAN total energy with its ground state (3 atoms, 3×3×3 k-mesh, 460 eV cutoff, all bands, 307 eV response cutoff): 5.7 min on 32 vCPUs (AMD EPYC).", "VASP, RPA@r²SCAN total energy at reduced cutoffs with its ground state, 2 runs (3 atoms, 380 eV cutoff, bands to 198 eV, 135 eV response cutoff): 56 s (3×3×3 k-mesh) and 3.0 min (4×4×4 k-mesh) on 16 vCPUs (Intel Xeon).", "VASP, RPA@r²SCAN total energy at reduced cutoffs with its ground state (3 atoms, 6×6×6 k-mesh, 380 eV cutoff, bands to 198 eV, 135 eV response cutoff): 19 min on 32 vCPUs (AMD EPYC).", "Together these used 15 vCPU-hours."]}}